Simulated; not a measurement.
{"formula": "La2O3", "space_group": "Ia-3", "property": "relaxed structure and ground state", "method": {"name": "BEEF-vdW", "program": "VASP 6.6.1", "in_general": "The crystal is relaxed with density functional theory in VASP, a plane-wave PAW code, using BEEF-vdW, a nonlocal van der Waals functional that was trained on molecules, solids and surfaces, with spin. DFT starts from a learned potential's guess (PET-MAD or PET-OMat) where that lies near the starting structure, and from the starting structure too where the guess goes far. A few collinear magnetic orders are tried wherever a moment survives, and the relaxation keeps the starting symmetry unless such an order lowers it. All this is at 0 K, for perfectly ordered crystals, without zero-point energy, spin–orbit coupling or a Hubbard U. VASP gives the energies, forces and stresses, and our own optimiser moves the atoms and the cell, with the stress corrected for the finite cutoff."}, "values": {"volume_Å3_per_atom": 18.8, "density_g_per_cm3": 5.76, "formation_energy_eV_per_atom": -3.479, "band_gap_eV": 3.58, "least_direct_gap_eV": 3.74, "magnetic_order": "none"}, "structure": {"cell": {"a": 11.457}, "sites": [["La", "8a", 0, 0, 0], ["La", "24d", 0.2789, 0, 0.25], ["O", "48e", 0.1015, 0.1396, 0.6287]], "relaxed_in": "BEEF-vdW", "starting_structure": "a calculated one from the Materials Project", "before_relaxation": {"space_group": "Ia-3", "cell": {"a": 11.36}, "sites": [["La", "8a", 0, 0, 0], ["La", "24d", 0.2785, 0, 0.25], ["O", "48e", 0.1021, 0.1395, 0.6283]]}}, "measured": ["Measured at an unlisted temperature: a = 11.420 Å (Bommer, Zeitschrift für anorganische und allgemeine Chemie 241, 273, 1939; COD 1537842). Cells that old were often given in kX units, and so may be 0.2% too short. The relaxed volume is 1.0% larger. Only the cell is compared, since that entry's coordinates are uncertain."], "notes_on_the_results": {"notes": ["Relaxed La₂O₃: space group Ia-3, 40 atoms in the primitive cell, 18.80 Å³ per atom, 5.76 g/cm³", "Neighbours: La1 has 6 O at 2.47 Å [LaO₆ octahedron, angles 78 to 102°]. La2 has 6 O (2 at 2.43, 2 at 2.44 and 2 at 2.52 Å). O has 4 La at 2.43 to 2.52 Å. The shortest La–La distance is 3.82 Å.", "Formation energy: −3.479 eV per atom, from double hcp La (space group P6_3/mmc) and O₂ molecules.", "Magnetism: no moments survive from a start with parallel spins.", "Band gap (BEEF-vdW): 3.58 eV, indirect, from H to Γ. The least direct gap is 3.74 eV, at Γ."]}, "run_times": {"this_calculation": ["The learned potential PET-MAD, first guess at the structure, which DFT may not use (40 atoms): 15 s on 4 vCPUs (AMD EPYC).", "VASP, BEEF-vdW single point, 2 runs (40 atoms): 3.7 min (3×3×3 k-mesh) and 6.7 min (2×2×2 k-mesh, spin-polarised, light settings) on 32 vCPUs.", "The learned potential PET-OMat, finite-difference Hessian to precondition DFT's relaxation (40 atoms): 14 s on 4 vCPUs (AMD EPYC).", "VASP, BEEF-vdW relaxation (40 atoms, 2×2×2 k-mesh, 3 steps): 8.8 min on 32 vCPUs (Intel Xeon).", "VASP, BEEF-vdW single point with band energies (40 atoms, 3×3×3 k-mesh, bands at 59 k-points): 40 min on 32 vCPUs (Intel Xeon).", "Together these used 32 vCPU-hours."]}}